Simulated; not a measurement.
{"formula": "Ca3LaZn4", "space_group": "P4/mmm", "property": "Bader charges", "method": {"name": "r²SCAN, with Bader's analysis of the density", "program": "our DFT code", "known_error": "In our tests on over 100 crystals, our DFT code's and VASP's mean charges of an element differed by 0.01 e in the median, and by about 0.3 e at most, in perchlorates, where our DFT code's match a calculation with all the electrons."}, "notes": ["A Bader charge is not an oxidation state: in a salt it's usually smaller, and in an alloy it also counts how the atoms share the space.", "Our own script averages the atoms' charges, and gives any maximum of the density on a bond between two like atoms of a non-metal or metalloid to those atoms.", "Electrons between the atoms, as in an electride, count as an atom's unless the density has a maximum there."], "structure": {"cell": {"a": 5.237, "c": 7.28}, "sites": [["Ca", "1a", 0, 0, 0], ["Ca", "1b", 0, 0, 0.5], ["Ca", "1c", 0.5, 0.5, 0], ["La", "1d", 0.5, 0.5, 0.5], ["Zn", "4i", 0, 0.5, 0.2513]], "relaxed_in": "r²SCAN", "starting_structure": "a calculated one from the Alexandria database"}, "values": {"mean_charges_e": {"Ca": 1.3, "La": 1.1, "Zn": -1.25}, "mean_basin_volumes_Å3": {"Ca": 15.5, "La": 26.0, "Zn": 31.8}}, "ground_state": {"method": "r²SCAN", "program": "our DFT code", "energy_above_hull_meV_per_atom": 14, "magnetic_order": "none"}, "run_times": {"this_property": ["Our DFT code, r²SCAN single point with Bader charges (8 atoms, 490 k-points): 17 s on 4 vCPUs (AMD EPYC)."]}}